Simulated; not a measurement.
{"formula": "Tb2CoGe2", "space_group": "C2/m", "property": "magnetic moments under pressure", "method": {"name": "r²SCAN, from cells of slightly less and more volume with the shape and atoms relaxed, at 0 K", "program": "our DFT code", "known_error": "In our tests of r²SCAN on three strongly magnetic metals, the net moment's fall with pressure was within 12% of the measured one in two of them, but three times too small in YFe₂, and in 29 crystals whose d ln m/d ln V was 1 or more, another meta-GGA found no magnetic order in half, and typically differed by a factor of two in the rest; none of those tests used our PAW files with 4f in the core."}, "notes": ["The remaining notes are on the crystal's structure and ground state.", "Tb is calculated as trivalent, with its 4f electrons held in the core, so their moment and levels are left out. Its PAW file is pslibrary's, regenerated with an added f projector that was set by agreement with VASP.", "r²SCAN puts the magnetic metals Cr, Fe and Co too low in energy beside many of their compounds, so one that has been made can seem unstable, most of all where that element is among its competing phases.", "r²SCAN can give a metal moments that are too large, or that the real one lacks, and can choose the wrong order."], "caution": "The crystal's structure or ground state is in some doubt; see the notes after the results.", "structure": {"cell": {"a": 10.523, "b": 4.168, "c": 10.246, "beta": 117.39}, "sites": [["Tb", "4i", 0.0073, 0, 0.3328], ["Tb", "4i", 0.1902, 0, 0.1156], ["Co", "4i", 0.2755, 0, 0.6608], ["Ge", "4i", 0.34, 0, 0.4392], ["Ge", "4i", 0.4862, 0, 0.1198]], "relaxed_in": "r²SCAN", "starting_structure": "a calculated one from the Materials Project"}, "values": {"log_moment_slope_with_log_volume": 3.32, "hydrostatic_bulk_modulus_GPa": 88.9}, "ground_state": {"method": "r²SCAN", "program": "our DFT code", "energy_above_hull_meV_per_atom": 26, "magnetic_order_without_4f_moments": "antiferromagnetic"}, "notes_on_the_results": {"notes": ["With 2% less and more volume (steps of 0.02 in ln V), and the shape and atoms relaxed, in the same magnetic order, the pressure changes by +1.86 and −1.70 GPa, which is a bulk modulus of 88.9 GPa. Each 1% of volume changes a by 0.41%, b by 0.23% and c by 0.37%, and the angles too.", "The integral of the spin density's size, which is 0.34 μB per atom, changes by −7.06% when squeezed and by +6.20% when stretched, so d ln m/d ln V is 3.32.", "The remaining notes are on the crystal's structure and ground state.", "Started from a learned potential's guess instead, DFT relaxes the crystal into another form, with space group C2/m and 19.90 Å³ per atom, which is 9 meV per atom lower, and which the energy above the hull doesn't count.", "Learned potentials relaxed some other structures of this formula and put them higher, and DFT didn't calculate them, so one may still be lower."]}, "run_times": {"this_property": ["Our DFT code, r²SCAN relaxation in a fixed cell, 9 runs (20 atoms, 240 k-points, spin-polarised): from 1.9 min (2 steps) to 4.2 min (5 steps) on 16 vCPUs (AMD EPYC), summing to 29 min."]}}